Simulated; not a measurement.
{"title": "Later ligand exchange, on amorphous Ta₂O₅ with 4.7 OH per nm²: first Ti(OiPr)₄ binds at O–H and loses OiPr as iPrOH; and in this step the grafted group loses OiPr as iPrOH to another O–H", "sort": "later ligand exchange", "process": "Steps of this sort occur in a precursor's half-cycle of atomic layer deposition. These molecules and this surface are one of many combinations that were calculated for comparison, and need not be a working process.", "equation": "O–H* + O–Ti(OiPr)₃* → (O)₂Ti(OiPr)₂* + iPrOH", "notation": "A star marks what is bound to the surface. The atoms before a grafted atom count the surface's hydrogens that its ligands have taken, and it may be bonded to more. OiPr is isopropoxo.", "surface": "amorphous Ta₂O₅ with 4.7 OH per nm², carrying the product of O–H* + Ti(OiPr)₄ → O–Ti(OiPr)₃* + iPrOH. As first prepared, its Ti atom was bonded to two O and one OH of the face's own", "molecules": ["Ti(OiPr)₄, tetraisopropoxotitanium (TTIP)", "iPrOH, isopropanol"], "series": [{"series": "on several surfaces: first Ti(OiPr)₄ binds at X–H and loses OiPr as iPrOH; and in this step the grafted group loses OiPr as iPrOH to another X–H", "what_changes": "the surface", "here": "amorphous Ta₂O₅ with 4.7 OH per nm²"}, {"series": "on amorphous Ta₂O₅ with 4.7 OH per nm²: first TiL₄ binds at O–H and loses L as HL; and in this step the grafted group loses L as HL to another O–H", "what_changes": "the ligand L", "here": "OiPr"}, {"series": "on amorphous Ta₂O₅ with 4.7 OH per nm²: Ti(OiPr)₄ loses one OiPr after another, the first as it arrives from the gas", "what_changes": "the number of ligands already lost", "here": 1}], "method": {"slab": "The slab was cut from a glass that the learned potential PET-MAD-S 1.6 quenched from the melt, and that r²SCAN+rVV10 relaxed to zero stress. Its lower part is held, and carries three split water molecules. That potential placed the water, and annealed the slab, and r²SCAN+rVV10 then chose among several forms. This is one patch of 1.3 nm² of one glass, whose sites differ from each other and from other patches'. For this record DFT relaxed all but the 49 held atoms of the slab's 135 (Ta₂₄TiC₉H₃₂O₆₉), in a periodic cell of 11.13 by 11.42 Å at 92° (1.27 nm²) that is 27.5 Å high.", "dft": "Plane-wave PAW DFT in our DFT code, with a cutoff of 540 eV (around which the plane waves fade out), the Γ point alone, Gaussian smearing of 0.01 eV and a dipole correction. Each gas is one molecule in a box, at the same cutoff. Structures were converged on r²SCAN+rVV10's own forces, to 0.03 eV/Å unless a doubt says otherwise, by our optimiser, in which a learned potential only chooses the next point. Each energy is then a single point with a search for lower electronic states, magnetic ones included. The values in HSE06-D3(BJ), rev-vdW-DF2, RPBE and ωB97M-V are such single points on r²SCAN+rVV10's structures, and not those methods' own minima or saddles. RPBE has no dispersion term, so can put a state that dispersion binds, as it does a large adsorbed molecule, far too high.", "search": "Paths were searched with the potential PET-MAD (PET-MAD-S 1.6, learned from r²SCAN without spin), with D3(BJ) added. From 42 choices of reacting atoms it relaxed 224 poses with the bonds half made, tried to climb from 32 of them to saddles, and drove the bonds from 20 other starts, and found 34 paths, repeats included. The choices were of these sorts: at an OH bonded to one Ta and one Ti, with that group's own hydrogen; at an OH bonded to one Ta, with that group's own hydrogen; at an OH bonded to two Ta, with that group's own hydrogen; at an OH bonded to one Ta and one Ti, with the proton of a neighbour, an OH bonded to one Ta; at an OH bonded to two Ta, with the proton of a neighbour, an OH bonded to one Ta; at an OH bonded to one Ta, with the proton of a neighbour, an OH bonded to two Ta; at an O atom bonded to two Ta, with the proton of a neighbour, an OH bonded to two Ta; with the proton of an OH bonded to two Ta, the Ti keeping the bonds that it has; and 1 more. A second learned potential made 192 further searches for saddles. 9 of the lowest paths were then tried in DFT. The record gives one that runs downhill from the gas if there is one, and otherwise the lowest, preferring those without side reactions. Each saddle has a negative curvature in DFT, and was followed down on both sides. A lower path, or another reaction altogether, may exist.", "zero_point_terms": "They are harmonic, from the vibrations of 13 atoms at and around the reacting bonds, with all the others held. Each is for r²SCAN+rVV10's own states, and needn't suit a method whose value is between others. None is given for a value whose free molecule isn't wholly among those atoms.", "warnings": "The optimiser's points go through the program's interface for dynamics, which can warn of a trajectory's energy whenever the search jumps to an unrelated structure. A real change of electronic state at a given structure shows against its single point, and is then listed as a doubt."}, "known_errors": ["This sort of step missed our check against measurements. Against 4 measured apparent activation energies, of silanes with silica's OH and of water with Al–CH₃, with zero-point terms added, r²SCAN+rVV10 was off by 0.27 eV on average (31% of their mean size), and too low in 2. On the same structures the error was 0.26 eV (30%) in HSE06-D3(BJ), 0.28 eV (33%) in rev-vdW-DF2, 0.48 eV (56%) in RPBE. Of 5 differences over 0.3 eV between those cases, r²SCAN+rVV10 had the right sign in 3, and was off by 0.45 eV (55%) on average. One reference was measured in supercritical CO₂, and one is our slope through two measured rates. No barrier of a metal precursor, or on a nitride, was checked. As a rough test of energies, one molecule's ligand exchanges in r²SCAN+rVV10 released this share of a whole cycle's measured heat, which includes the film's condensation: 72% for Al₂O₃.", "In 97 random steps of this kind, searched with one potential, a second search with twice the tries found a path more than 0.1 eV lower, or one with no barrier, in 16, where barriers averaged 0.9 eV. Three slower ones hadn't ended, and neither search can find a mechanism that wasn't among its routes.", "On our structures, mostly of non-metals, VASP's single points repeated 133 of r²SCAN+rVV10's barriers to 0.008 eV on average (1% of their mean size), and 159 reaction energies to 0.012 eV (1%). A finer k-mesh moved such values by under 0.01 eV on average (under 1%), and by 0.17 eV at most.", "Energies are electronic ones, extrapolated to no smearing, with no zero-point, thermal or entropy terms and no spin–orbit coupling. They hold for this slab and coverage, and the slab's size wasn't varied for this case."], "doubts": ["Some of these results are doubtful; see the notes after them."], "reacting_bonds": {"site_and_mechanism": "with the proton of an OH bonded to one Ta, the Ti keeping the bonds that it has", "bonds_to_form": ["H99–O106"], "bonds_to_break": ["O82–H99"], "bonds_free_to_break_or_stay": ["Ti102–O106"]}, "outcome": "One saddle was found on the path. The path's largest rise is from the surface before the step to the products apart.", "values": [{"quantity": "barrier", "definition": "The energy of the saddle less that of the surface before the step.", "eV": {"r²SCAN+rVV10": 0.19, "HSE06-D3(BJ)": 0.23, "rev-vdW-DF2": 0.16, "RPBE": 0.28, "ωB97M-V": 0.27}, "agreement": "The slab's 4 methods with dispersion span 0.11 eV, or 58% of r²SCAN+rVV10's value.", "zero_point_term_to_add_eV": {"r²SCAN+rVV10": -0.1}}, {"quantity": "reverse barrier", "definition": "The energy of the saddle less that of the path's end.", "eV": {"r²SCAN+rVV10": 0.14, "HSE06-D3(BJ)": 0.2, "rev-vdW-DF2": 0.12, "RPBE": 0.2, "ωB97M-V": 0.25}, "agreement": "The slab's 4 methods with dispersion span 0.13 eV, or 93% of r²SCAN+rVV10's value.", "zero_point_term_to_add_eV": {"r²SCAN+rVV10": -0.14}}, {"quantity": "largest rise", "definition": "Each method's own largest rise from one state to a later one, between the reactants and the products, among the states that it calculated. In r²SCAN+rVV10 it's from the surface before the step to the products apart.", "eV": {"r²SCAN+rVV10": 1.9, "HSE06-D3(BJ)": 1.79, "rev-vdW-DF2": 1.7, "RPBE": 0.62, "ωB97M-V": 1.9}, "agreement": "The slab's 4 methods with dispersion span 0.20 eV, or 11% of r²SCAN+rVV10's value."}, {"quantity": "reaction energy", "definition": "The energy of the products apart less that of the surface before the step. It's negative where the step releases energy. The surface after was relaxed from this path's end, and may not be in its lowest form.", "eV": {"r²SCAN+rVV10": 1.9, "HSE06-D3(BJ)": 1.79, "rev-vdW-DF2": 1.7, "RPBE": 0.62, "ωB97M-V": 1.9}, "agreement": "The slab's 4 methods with dispersion agree on the sign, and span 0.20 eV, or 11% of r²SCAN+rVV10's value. RPBE, without dispersion, has the same sign as r²SCAN+rVV10."}, {"quantity": "reaction energy to the lowest product found", "definition": "The same equation's energy, to the lowest product of a separate search over sites and conformers, which a learned potential proposed and DFT relaxed. No path to that product was calculated. This case's series take this value. Its route or site, before it relaxed: at an OH bonded to one Ta, with that group's own hydrogen. In it O94 is bonded to Ta77 and Ti102; Ti102 is bonded to O106, O128, O94, O84 and O100.", "eV": {"r²SCAN+rVV10": 1.01, "HSE06-D3(BJ)": 0.83, "rev-vdW-DF2": 0.85, "RPBE": -0.44, "ωB97M-V": 0.96}, "agreement": "The slab's 4 methods with dispersion agree on the sign, and span 0.18 eV, or 18% of r²SCAN+rVV10's value. RPBE, without dispersion, has the opposite sign to r²SCAN+rVV10."}, {"quantity": "reaction energy before anything leaves", "definition": "The energy of the path's end less that of the surface before the step.", "eV": {"r²SCAN+rVV10": 0.04, "HSE06-D3(BJ)": 0.03, "rev-vdW-DF2": 0.03, "RPBE": 0.08, "ωB97M-V": 0.02}, "agreement": "The slab's 4 methods with dispersion agree on the sign, and span 0.02 eV. RPBE, without dispersion, has the same sign as r²SCAN+rVV10.", "zero_point_term_to_add_eV": {"r²SCAN+rVV10": 0.04}}, {"quantity": "desorption energy of what leaves", "definition": "The energy of the products apart less that of the path's end. It includes the surface's relaxation afterwards, and no barrier to it was searched for.", "eV": {"r²SCAN+rVV10": 1.86, "HSE06-D3(BJ)": 1.76, "rev-vdW-DF2": 1.67, "RPBE": 0.54, "ωB97M-V": 1.88}, "agreement": "The slab's 4 methods with dispersion agree on the sign, and span 0.21 eV, or 11% of r²SCAN+rVV10's value. RPBE, without dispersion, has the same sign as r²SCAN+rVV10."}], "rate_constants": {"about": "log₁₀ of rates in s⁻¹ over one saddle at one site, by harmonic transition-state theory. Each takes its method's energies, and r²SCAN+rVV10's quantum vibrations of the atoms that the zero-point terms cover, with those under 50 cm⁻¹ raised to that. The spread is that of the methods with dispersion. It isn't the whole error, since tunnelling, other paths, anharmonic motion and the other atoms' entropy are left out. None is given where a barrier is too low for the theory, or from a molecule that the method binds by under 3kT. They haven't been checked against measurements, and aren't rates of growth or etching.", "tables": [{"of": "From the surface before the step over the saddle. The products lie above this saddle, so the whole step can be far slower.", "rates": [{"celsius": 100, "log10_per_second": {"r²SCAN+rVV10": 11.3, "HSE06-D3(BJ)": 10.7, "rev-vdW-DF2": 11.6, "RPBE": 10.0, "ωB97M-V": 10.1}, "spread_in_decades": 1.5}, {"celsius": 200, "log10_per_second": {"r²SCAN+rVV10": 11.5, "HSE06-D3(BJ)": 11.0, "rev-vdW-DF2": 11.8, "RPBE": 10.5, "ωB97M-V": 10.6}, "spread_in_decades": 1.2}, {"celsius": 300, "log10_per_second": {"r²SCAN+rVV10": 11.7, "HSE06-D3(BJ)": 11.3, "rev-vdW-DF2": 11.9, "RPBE": 10.9, "ωB97M-V": 10.9}, "spread_in_decades": 1.0}, {"celsius": 400, "log10_per_second": {"r²SCAN+rVV10": 11.8, "HSE06-D3(BJ)": 11.5, "rev-vdW-DF2": 12.0, "RPBE": 11.1, "ωB97M-V": 11.2}, "spread_in_decades": 0.8}]}, {"of": "Backwards from the path's end over the saddle. The molecule can desorb instead, so this doesn't rank gases by how readily they react.", "rates": [{"celsius": 100, "log10_per_second": {"r²SCAN+rVV10": null, "HSE06-D3(BJ)": 11.7, "rev-vdW-DF2": null, "RPBE": 11.8, "ωB97M-V": 11.1}}, {"celsius": 200, "log10_per_second": {"r²SCAN+rVV10": null, "HSE06-D3(BJ)": 12.0, "rev-vdW-DF2": null, "RPBE": 12.0, "ωB97M-V": 11.5}}, {"celsius": 300, "log10_per_second": {"r²SCAN+rVV10": null, "HSE06-D3(BJ)": 12.1, "rev-vdW-DF2": null, "RPBE": null, "ωB97M-V": 11.8}}, {"celsius": 400, "log10_per_second": {"r²SCAN+rVV10": null, "HSE06-D3(BJ)": null, "rev-vdW-DF2": null, "RPBE": null, "ωB97M-V": 11.9}}]}]}, "notes": ["The search met a form of the surface 0.11 eV below the one that it began from, and energies count from the lower. A state that doesn't share that form may be too high by about as much."], "states": {"about": "All of these are r²SCAN+rVV10's, unless a key names another method. An atom's number is its place in the cell, and a bonded neighbour is any atom within about 1.3 times the sum of the covalent radii, which at a saddle can be a mere contact. Energies count from the surface before the step, with any arriving gas far away. An imaginary wavenumber is from DFT's curvature along a direction that the optimiser's model gave, so its size is a lower limit. Stiff vibrations are the harmonic ones above 1300 cm⁻¹, of the atoms around the reacting bonds alone. A slab's gap and edges are those of the whole thin slab at its k-points, surface states and underside included, so they aren't the material's own. Where a molecule has no bound empty level, its LUMO is a state of its box. The dipole is the whole cell's, and is positive where its positive end is on top.", "in_order": [{"state": "the surface before the step", "is": "a minimum", "energy_eV": 0.0, "lengths_Å": {"H99–O106": 2.06, "O82–H99": 0.98, "Ti102–O106": 1.85}, "stiff_vibrations_per_cm": [1355, 2967, 3500, 3509], "bonded_neighbours_Å": {"O82": "H99 0.98, Ta72 1.88", "H99": "O82 0.98", "Ti102": "O128 1.82, O117 1.84, O106 1.85, O84 2.11, O100 2.13, O64 2.23", "O106": "C104 1.43, Ti102 1.85"}, "bader_charges_e": {"O82": -1.19, "H99": 0.63, "Ti102": 2.33, "O106": -1.14}, "gap_eV": {"r²SCAN+rVV10": 3.68, "HSE06-D3(BJ)": 4.77}, "band_edges_from_the_vacuum_eV": {"r²SCAN+rVV10": {"highest_filled": -6.55, "lowest_empty": -2.86}, "HSE06-D3(BJ)": {"highest_filled": -7.34, "lowest_empty": -2.57}}, "dipole_e_Å": 0.39}, {"state": "the path's start", "is": "a minimum", "energy_eV": 0.0, "lengths_Å": {"H99–O106": 2.05, "O82–H99": 0.98, "Ti102–O106": 1.85}}, {"state": "the saddle", "is": "a saddle", "energy_eV": 0.19, "lengths_Å": {"H99–O106": 1.24, "O82–H99": 1.21, "Ti102–O106": 2.0}, "angles_deg": {"O82–H99–O106": 174, "Ti102–O106–H99": 132}, "imaginary_wavenumber_per_cm": 849, "stiff_vibrations_per_cm": [1302, 1366, 1448, 3015, 3456], "bonded_neighbours_Å": {"O82": "H99 1.21, Ta72 1.82", "H99": "O82 1.21, O106 1.24", "Ti102": "O128 1.81, O117 1.82, O106 2.00, O84 2.02, O100 2.13, O64 2.17", "O106": "H99 1.24, C104 1.45, Ti102 2.00"}, "bader_charges_e": {"O82": -1.15, "H99": 0.64, "Ti102": 2.34, "O106": -1.17}, "gap_eV": {"r²SCAN+rVV10": 3.51, "HSE06-D3(BJ)": 4.76}, "dipole_e_Å": 0.47}, {"state": "the path's end", "is": "a minimum", "energy_eV": 0.04, "lengths_Å": {"H99–O106": 1.0, "O82–H99": 1.74, "Ti102–O106": 2.1}, "stiff_vibrations_per_cm": [1320, 1476, 3020, 3057, 3424], "bonded_neighbours_Å": {"O82": "Ta72 1.76", "H99": "O106 1.00", "Ti102": "O117 1.81, O128 1.82, O84 1.93, O100 2.10, O106 2.10, O64 2.17", "O106": "H99 1.00, C104 1.46, Ti102 2.10"}, "bader_charges_e": {"O82": -1.09, "H99": 0.65, "Ti102": 2.33, "O106": -1.2}, "gap_eV": {"r²SCAN+rVV10": 3.52, "HSE06-D3(BJ)": 4.77}, "dipole_e_Å": 0.53}, {"state": "the surface after the step", "is": "a minimum", "stiff_vibrations_per_cm": [3211], "bonded_neighbours_Å": {"O82": "Ta72 1.73", "Ti102": "O117 1.78, O128 1.81, O84 1.85, O100 2.00, O64 2.17"}, "bader_charges_e": {"O82": -1.01, "Ti102": 2.28}, "gap_eV": {"r²SCAN+rVV10": 3.54, "HSE06-D3(BJ)": 4.73}, "band_edges_from_the_vacuum_eV": {"r²SCAN+rVV10": {"highest_filled": -6.82, "lowest_empty": -3.28}, "HSE06-D3(BJ)": {"highest_filled": -7.63, "lowest_empty": -2.9}}, "dipole_e_Å": 0.26}, {"state": "the leaving gas", "is": "a molecule of C₃H₈O", "lengths_Å": {"H99–O106": 0.96}, "stiff_vibrations_per_cm": [1340, 1390, 2949, 3812], "bonded_neighbours_Å": {"H99": "O106 0.96", "O106": "H99 0.96, C104 1.43"}, "bader_charges_e": {"H99": 0.55, "O106": -1.11}, "homo_lumo_gap_eV": {"r²SCAN+rVV10": 6.3, "HSE06-D3(BJ)": 6.89}}]}, "structures": {"about": "Positions in Å of the reacting groups and the atoms that hold them, with the vacuum along +z. The slab is periodic in its plane, so two bonded atoms may be printed a cell apart. The minima and saddles are r²SCAN+rVV10's.", "the path's start": "O64 5.76 7.22 15.34; Ta72 7.88 3.65 15.84; O82 8.17 4.29 17.58; O84 5.33 9.57 16.16; H99 7.59 5.02 17.87; O100 3.71 7.69 16.83; Ti102 5.74 7.96 17.45; C103 4.74 4.09 18.18; C104 5.03 5.44 18.83; C105 5.66 5.30 20.20; O106 5.92 6.20 18.00; H107 4.37 4.22 17.16; H108 5.64 3.47 18.16; H109 3.98 3.56 18.76; H110 4.09 5.99 18.91; H111 6.58 4.72 20.14; H112 5.88 6.28 20.62; H113 4.98 4.78 20.88; O117 7.51 8.42 17.64; O128 5.10 8.81 18.93", "the saddle": "O64 5.77 7.22 15.33; Ta72 7.83 3.69 15.87; O82 7.86 4.45 17.52; O84 5.34 9.53 16.19; H99 7.01 5.29 17.73; O100 3.74 7.63 16.82; Ti102 5.77 7.96 17.38; C103 4.71 4.04 18.16; C104 5.10 5.38 18.76; C105 5.70 5.25 20.15; O106 6.06 6.06 17.91; H107 4.37 4.17 17.13; H108 5.54 3.34 18.18; H109 3.89 3.61 18.74; H110 4.22 6.02 18.81; H111 6.59 4.62 20.11; H112 5.97 6.23 20.55; H113 4.98 4.78 20.83; O117 7.53 8.33 17.63; O128 5.15 8.68 18.92", "the path's end": "O64 5.77 7.25 15.35; Ta72 7.87 3.71 15.88; O82 8.03 4.33 17.53; O84 5.30 9.55 16.21; H99 6.78 5.50 17.81; O100 3.72 7.62 16.82; Ti102 5.70 8.05 17.36; C103 4.68 3.97 18.15; C104 5.03 5.30 18.80; C105 5.66 5.15 20.17; O106 5.95 6.05 17.95; H107 4.33 4.12 17.13; H108 5.55 3.31 18.14; H109 3.90 3.48 18.73; H110 4.14 5.93 18.85; H111 6.57 4.55 20.10; H112 5.91 6.13 20.58; H113 4.97 4.65 20.85; O117 7.46 8.30 17.68; O128 5.05 8.71 18.92"}, "notes_on_the_results": {"doubts": ["This path's product lies 0.9 eV above the lowest that was found in r²SCAN+rVV10, so the rise to it is this path's alone, and the step's may be far lower."]}, "run_times": ["search for the lowest product with the learned potential PET-MAD and D3(BJ), 2 runs (135 to 147 atoms): 746 to 1,224 s each on 16 vCPUs (AMD EPYC).", "first guesses at the step's saddles with the learned potential PET-MAD and D3(BJ), 2 runs (135 to 147 atoms): 545 to 610 s each on 16 vCPUs (Intel Xeon).", "relaxations with a learned potential, and not DFT, 2 runs (123 to 135 atoms): 16 to 85 s each on one shared H100.", "checks of the proposed structures with the learned potential PET-MAD and D3(BJ), 3 runs (135 to 147 atoms): 101 to 325 s each on 8 vCPUs (AMD EPYC, Intel Xeon).", "r²SCAN+rVV10 relaxation in our DFT code, with the learned potential PET-MAD choosing the steps, 12 runs (102 to 135 atoms): 69 to 233 s each on 16 vCPUs (AMD EPYC, Intel Xeon).", "r²SCAN+rVV10 single point in our DFT code, with a search for lower electronic states, 16 runs (102 to 135 atoms): 96 to 367 s each on 16 vCPUs (AMD EPYC, Intel Xeon).", "r²SCAN+rVV10 relaxation of a molecule in our DFT code, with the learned potential PET-MAD choosing the steps (45 atoms): 53 s on 16 vCPUs (AMD EPYC).", "r²SCAN+rVV10 single point of a molecule in our DFT code, with a search for lower electronic states (45 atoms): 74 s on 16 vCPUs (AMD EPYC).", "relaxations with the learned potential PET-MAD and D3(BJ), 2 runs (123 to 135 atoms): 260 to 499 s each on 16 vCPUs (AMD EPYC).", "search for the step's paths with the learned potential PET-MAD and D3(BJ) (135 atoms): 5,901 s on 16 vCPUs (AMD EPYC).", "searches for saddles and their ends with a learned potential, and not DFT, 3 runs (135 atoms): 23 to 136 s each on one shared H100.", "turning groups about their bonds, with no energies: 3 s on 4 vCPUs (Intel Xeon).", "r²SCAN+rVV10 search for saddles and their ends in our DFT code, with the learned potential PET-MAD choosing the steps (135 atoms): 1,550 s on 16 vCPUs (Intel Xeon).", "r²SCAN+rVV10 relaxation of a molecule in our DFT code, with the learned potential PET-MAD choosing the steps, 2 runs (12 atoms): 17 to 32 s each on 8 vCPUs (AMD EPYC).", "r²SCAN+rVV10 single point of a molecule in our DFT code, with a search for lower electronic states, 2 runs (12 atoms): 20 to 39 s each on 8 vCPUs (AMD EPYC).", "rev-vdW-DF2 single point in our DFT code, with a search for lower electronic states, 2 runs (123 to 135 atoms): 49 to 53 s each on 16 vCPUs (AMD EPYC).", "RPBE single point in our DFT code, with a search for lower electronic states, 2 runs (123 to 135 atoms): 38 to 91 s each on 16 vCPUs (AMD EPYC, Intel Xeon).", "HSE06-D3(BJ) single point in our DFT code, with a search for lower electronic states, 2 runs (123 to 135 atoms): 26 to 27 s each on one H100.", "ωB97M-V single point in our DFT code, with a search for lower electronic states, 2 runs (123 to 135 atoms): 43 to 47 s each on one H100.", "rev-vdW-DF2 single point of a molecule in our DFT code, with a search for lower electronic states (12 atoms): 25 s on 8 vCPUs (AMD EPYC).", "RPBE single point of a molecule in our DFT code, with a search for lower electronic states (12 atoms): 11 s on 8 vCPUs (AMD EPYC).", "HSE06-D3(BJ) single point of a molecule in our DFT code, with a search for lower electronic states (12 atoms): 33 s on 8 vCPUs (AMD EPYC).", "ωB97M-V single point of a molecule in our DFT code, with a search for lower electronic states (12 atoms): 64 s on 8 vCPUs (AMD EPYC).", "rev-vdW-DF2 single points on 3 structures in our DFT code, with a search for lower electronic states (135 atoms): 260 s on 16 vCPUs (AMD EPYC).", "RPBE single points on 3 structures in our DFT code, with a search for lower electronic states (135 atoms): 135 s on 16 vCPUs (AMD EPYC).", "HSE06-D3(BJ) single points on 3 structures in our DFT code, with a search for lower electronic states (135 atoms): 89 s on one H100.", "ωB97M-V single points on 3 structures in our DFT code, with a search for lower electronic states (135 atoms): 149 s on one H100.", "r²SCAN+rVV10 force constants by finite differences in our DFT code, 4 runs (123 to 135 atoms): 563 to 2,502 s each on 16 vCPUs (AMD EPYC, Intel Xeon).", "r²SCAN+rVV10 force constants by finite differences in our DFT code (12 atoms): 113 s on 8 vCPUs (AMD EPYC)."]}